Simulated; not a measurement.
{"formula": "Hf3Ru4Sn", "space_group": "Pmmm", "property": "plasma frequency and Fermi velocity", "method": {"name": "r²SCAN", "program": "The DFT code and BoltzTraP2 26.3.1", "known_error": "In our tests on 28 metals, its plasma frequencies missed the measured ones by 13% in the median and were mostly too high, most of all in the magnets Fe and FeSn, at 1.7 and 2.6 times the measured."}, "notes": ["BoltzTraP2 interpolated the bands from 4620 irreducible k-points. The sums over the Fermi surface are at 300 K, without spin–orbit coupling. The plasma frequency is Drude's, unscreened. All electrons are taken to have one mean free path λ, which isn't calculated. Correlations that make electrons heavier are left out."], "values": {"plasma_frequency_eV": 1.52, "rms_fermi_velocity_1e5_m_per_s": 5.2, "resistivity_times_mean_free_path_1e-16_ohm_m2": 117, "lowest_plasma_frequency_eV": 1.27, "highest_plasma_frequency_eV": 1.93, "resistivity_times_mean_free_path_along_best_axis_1e-16_ohm_m2": 75.8, "resistivity_times_mean_free_path_along_worst_axis_1e-16_ohm_m2": 163}, "structure": {"cell": {"a": 3.25, "b": 4.521, "c": 9.098}, "sites": [["Hf", "1a", 0, 0, 0], ["Hf", "2r", 0, 0.5, 0.254], ["Ru", "1f", 0.5, 0.5, 0], ["Ru", "1h", 0.5, 0.5, 0.5], ["Ru", "2s", 0.5, 0, 0.2485], ["Sn", "1c", 0, 0, 0.5]], "relaxed_in": "r²SCAN", "starting_structure": "a calculated one from the Alexandria database"}, "ground_state": {"method": "r²SCAN", "program": "dft", "energy_above_hull_meV_per_atom": 37, "magnetic_order": "none"}, "notes_on_the_results": {"notes": ["The plasma frequency is 1.93 eV along a, 1.28 along b and 1.27 along c, with a root mean square of 1.52. On their own k-mesh, these sums have 0.055 states per eV and atom at the Fermi level.", "The resistivity times λ is 75.8 × 10⁻¹⁶ Ω m² along a, 158 along b and 163 along c, with a harmonic mean of 117."]}, "run_times": {"this_property": ["r²SCAN single point with band energies (8 atoms, 324 k-points, bands at 112 k-points): 22 s on 4 vCPUs (AMD EPYC).", "r²SCAN single point with band energies, 12 runs (8 atoms, 324 k-points): from 10 s (bands at 249 k-points) to 34 s (bands at 1,155 k-points) on 16 vCPUs (AMD EPYC), summing to 4.0 min.", "BoltzTraP2, band interpolation and Boltzmann transport, 4 runs (8 atoms, 7 bands): from 4 s (112 irreducible k-points) to 14 s (1,690 irreducible k-points) on 4 vCPUs (Intel Xeon), summing to 27 s.", "BoltzTraP2, band interpolation and Boltzmann transport (8 atoms, 7 bands, 4,620 irreducible k-points): 2.0 min on 32 vCPUs (AMD EPYC).", "Together these used 2.2 vCPU-hours."]}}